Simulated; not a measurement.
{"formula": "ScRe2", "space_group": "P6_3/mmc", "property": "orbital make-up of the electronic states", "method": {"name": "r²SCAN, with Löwdin's projections of the states", "program": "our DFT code", "known_error": "In our tests on 61 crystals, our DFT code and VASP agreed within 0.05 eV on a centre and 1 point on a share nine times in ten, but another choice of orbitals often changes a share by 10 to 60% of itself, and typically moves a centre by 0.1 eV, or by 0.3 for an early metal's d and 0.7 for a metal's p."}, "notes": ["Our DFT code projects the states on free atoms' orbitals, made orthogonal by Löwdin's method, and our own script averages over energy, so counts and shares are approximate.", "A shell's centre is the mean energy of the middle 80% of its filled states, over all its element's atoms, and its marks are the means around their 10% and 90% points. Its count includes its share of the bonds, so a formally empty shell has one too.", "Energies are from the Fermi level, and states are counted down to −12 eV, or −17 for Sc 3d. A shell may have gaps between its marks, so its centre is a mean and needn't be a level. Weight in a distant band can pull a mark far out, and the centre too.", "Densities of states are of both spins, and are converged to about 5%, except beside narrow peaks and in dips. Those at the Fermi level are averaged over about 0.1 eV, so beside a steep edge they take in its tail.", "The rest of the states lies in shells that aren't named, such as most elements' outer s, or in no orbital, as between the atoms. Most metals' empty p shells aren't projected on, so their neighbours' counts and shares take in part of that weight.", "The d shell of Sc is wide enough to take in part of the neighbours' states, so its weight in the filled states and at the Fermi level can be too high.", "These states are calculated without spin–orbit coupling, which would split Re 5d."], "structure": {"cell": {"a": 5.267, "c": 8.557}, "sites": [["Sc", "4f", "1/3", "2/3", 0.0622], ["Re", "2a", 0, 0, 0], ["Re", "6h", 0.8283, 0.6566, 0.25]], "relaxed_in": "r²SCAN", "starting_structure": "a measured one from the Crystallography Open Database"}, "values": {"filled_shells": {"Sc 3d": {"electrons_per_atom": 1.8, "centre_eV": -2.03, "lower_mark_eV": -4.7, "upper_mark_eV": -0.5}, "Re 5d": {"electrons_per_atom": 6.0, "centre_eV": -3.03, "lower_mark_eV": -5.1, "upper_mark_eV": -1.0}}, "states_at_the_fermi_level_per_eV_per_atom": 0.66, "mean_states_per_eV_per_atom_in_ranges_from_the_fermi_level": {"−1.5 to 0 eV": 0.75, "−0.3 to 0 eV": 0.51, "0 to 0.3 eV": 0.76, "0 to 1.5 eV": 0.85}, "shares_at_the_fermi_level_percent": {"Re 5d": 67, "Sc 3d": 20, "the rest": 13}, "states_at_the_fermi_level_per_eV_per_atom_of_its_element": {"Sc 3d": 0.4, "Re 5d": 0.66}}, "ground_state": {"method": "r²SCAN", "program": "our DFT code", "energy_above_hull_meV_per_atom": 0, "magnetic_order": "none"}, "notes_on_the_results": {"notes": ["Within 1.5 eV of the Fermi level the density of states, per eV and atom and averaged over about 0.1 eV, is highest (1.09) at the lower end of that range. Within 1.5 eV of the Fermi level it is lowest (0.43) at −0.25 eV."]}, "run_times": {"this_property": ["Our DFT code, r²SCAN single point with density of states (12 atoms, 256 k-points, 1,800-point k-mesh for the density of states): 19 s on 16 vCPUs (AMD EPYC)."]}}